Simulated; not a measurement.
{"formula": "Rb2ZrIBr5", "space_group": "I4mm", "property": "refractive index and optical absorption", "method": {"name": "r²SCAN+rVV10 by independent particles, moved to HSE06's gap, without excitons, local fields, phonons or spin–orbit coupling", "program": "dft", "known_error": "In our tests on 54 crystals with direct gaps over 1.2 eV, it missed the refractive index measured below the gap by 3% on average, while Abbe numbers were about a quarter too high, and absorption near the edge was often only half the measured."}, "notes": ["If p, d or f levels of I form a band edge, spin–orbit coupling mixes them, which can brighten a weak or forbidden transition, though not one that parity forbids, and can shrink the spread between polarisations.", "The onsets share the error of HSE06's gap. In our tests on 150 semiconductors to which it gave 1 to 4 eV, HSE06 missed the measured gap by 0.3 eV on average, and was up to about 1 eV too narrow in ionic ones.", "The remaining notes are on the crystal's structure and ground state.", "The gap of a halide in r²SCAN+rVV10 is typically 25 to 35% too narrow, by our tests.", "With spin–orbit coupling a gap in r²SCAN+rVV10 is usually too narrow, so it needn't be nearer the real one than the gap without."], "caution": "Some of these results are doubtful; see the notes after them.", "values": {"refractive_index_at_long_wavelengths": 1.95, "electronic_permittivity": 3.8, "refractive_index_at_589_nm": 2.04, "refractive_index_at_589_nm_by_polarisation": {"across c": 2.03, "along c": 2.07}, "birefringence_at_long_wavelengths": 0.025, "birefringence_at_589_nm": 0.038, "abbe_number": 13, "onset_of_direct_absorption_at_1_per_μm_eV": 3.22, "onset_above_band_gap_eV": 0.01, "onset_of_direct_absorption_at_10_per_μm_eV": 3.57, "direct_absorption_at_589_nm_per_μm": 0, "efficiency_of_an_ideal_solar_cell_0.5_μm_thick_by_direct_absorption_percent": 2.7}, "structure": {"cell": {"a": 7.556, "c": 10.971}, "sites": [["Rb", "4b", 0, 0.5, 0], ["Zr", "2a", 0, 0, 0.247], ["I", "2a", 0, 0, 0.5095], ["Br", "2a", 0, 0, 0.0074], ["Br", "8c", 0.2452, 0.2452, 0.2531]], "relaxed_in": "r²SCAN+rVV10", "starting_structure": "a calculated one from the Alexandria database"}, "ground_state": {"method": "r²SCAN+rVV10", "program": "dft", "energy_above_hull_meV_per_atom": 8, "magnetic_order": "none"}, "notes_on_the_results": {"notes": ["Every transition is moved up by 0.67 eV, which makes the least direct gap 3.21 eV, as in HSE06. That is also its band gap.", "The transition across r²SCAN+rVV10's least direct gap, at Γ, is weak: its Kane energy 2|p|²/m is 0.30 eV, as a mean over polarisations (0.00 across c and 0.91 along c). Several states lie at each end, and the Kane energy is summed over those at one end. The first transition at that point whose mean Kane energy is 1 eV or more lies 0.31 eV higher.", "Some polarisation reaches 1 per μm at 3.21 eV, and at 3.35 eV all of them do, a spread of 0.14 eV. By axis, it is first reached at 3.35 eV across c and 3.21 eV along c.", "Up to 10 eV, the mean ε₂, smoothed by 0.1 eV, has 5 peaks, of which the lowest in energy and the most prominent are 2.7 at 3.8 eV, 3.5 at 4.3 eV, 2.8 at 6.3 eV and 4.5 at 8.7 eV.", "Spin–orbit coupling, which is left out, narrows the least direct gap by 0.27 eV, and may move the onsets by as much."]}, "run_times": {"this_property": ["HSE06 single point with band energies (9 atoms, 3×3×3 k-mesh, bands at 4 k-points): 31 s on 16 vCPUs (Intel Xeon).", "r²SCAN+rVV10 single point with independent-particle optics (9 atoms, 75 k-points, 100 bands, k·p interpolation between the k-points): 66 s on 4 vCPUs (Intel Xeon).", "r²SCAN+rVV10 single point with independent-particle optics (9 atoms, 75 k-points, 1 k-point for the optics, 27 empty bands): 35 s on 4 vCPUs (Intel Xeon).", "Together these used 15 vCPU-minutes."]}}